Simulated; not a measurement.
{"formula": "VFe4Sn", "space_group": "F-43m", "property": "magnetocrystalline anisotropy and orbital moments", "method": {"name": "r²SCAN with spin–orbit coupling, by second variation with a local stand-in for r²SCAN's exchange–correlation kernel in the spins' response", "program": "dft", "known_error": "We haven't tested its orbital moments against measurements."}, "notes": ["Orbital moments are means over a site's atoms, within atomic spheres, in second variation, and positive where parallel to the atom's spin.", "The finest k-mesh has 432 points, with 58 empty bands and a smearing of 0.1 eV.", "The remaining notes are on the crystal's structure and ground state.", "r²SCAN puts the magnetic metals Cr, Fe and Co too low in energy beside many of their compounds, so one that has been made can seem unstable, most of all where that element is among its competing phases. r²SCAN puts grey tin, the reference for Sn, about 0.1 eV per atom too far below white tin, the metal (against the real difference in Mehl et al., arXiv:2010.07168). So a metal's formation energy can be about 0.1 eV too high for each Sn atom, as our fit to measured intermetallics also finds, with a wide scatter. That changes its energy above the hull only where elemental Sn is a competing phase.", "r²SCAN can give a metal moments that are too large, or that the real one lacks, and can choose the wrong order."], "structure": {"cell": {"a": 6.936}, "sites": [["V", "4a", 0, 0, 0], ["Fe", "16e", 0.6249, 0.6249, 0.6249], ["Sn", "4c", 0.25, 0.25, 0.25]], "relaxed_in": "r²SCAN", "starting_structure": "a calculated one from the Alexandria database"}, "values": {"anisotropy_constant_MJ_per_m3": null, "spin_magnetisation_T": 1.21, "orbital_moments_μB": {"spins along a": {"V": -0.029, "Fe": 0.043, "Sn": -0.003}}}, "ground_state": {"method": "r²SCAN", "program": "dft", "energy_above_hull_meV_per_atom": 90, "magnetic_order": "ferrimagnetic"}, "notes_on_the_results": {"notes": ["In the calculated order, spins are parallel out to 2.45 Å, and opposed in all of the Fe–V pairs at 2.88 Å. The real crystal's pattern can be another.", "Spin–orbit coupling is added to the collinear state by second variation. In r²SCAN the spin moments within atomic spheres are V −2.15, Fe 2.82 μB.", "The crystal and its order are cubic, so to second order in the coupling no direction is favoured. The fourth-order constant that is left isn't calculated. In a metal it is usually some hundredths of a MJ/m³, but can be much more where an atom has a large orbital moment."]}, "run_times": {"this_property": ["r²SCAN single point with force-theorem magnetic anisotropy (6 atoms, 432 k-points, spin-polarised): 69 s on 4 vCPUs (Intel Xeon)."]}}